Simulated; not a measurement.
{"formula": "La3NiIn", "space_group": "C2/m", "property": "electric field gradients and quadrupole couplings", "method": {"name": "r²SCAN", "program": "our DFT code", "known_error": "In our tests on 74 crystals, 83 quadrupole couplings of various elements lay typically 10% from the measured ones, and within 25% four times in five, though small ones can be far off."}, "notes": ["The gradients are for atoms at rest. Vzz is the tensor's principal value of largest size. A coupling is the size of eQVzz/h, for the isotope's tabulated quadrupole moment Q (Stone, IAEA, INDC(NDS)-0833, 2021). A site's number counts its element's sites in the structure's order.", "Spin–orbit coupling is left out, which can move the gradients at and beside In. In our tests it moved some heavy elements' by next to nothing, and Bi's in Bi₂Se₃ by over half.", "The gradient at Ni is less sure than the known error says. In our repeats of gradients over 0.3 × 10²¹ V/m² that passed our other checks, our DFT code's and VASP's sizes differed by over a quarter at 17 of 48 sites of Ni and 12 of 44 of Ir, against 4% of all others.", "At La1, La2, La3 and Ni, a coarser mesh of k-points may change the gradient by up to a quarter, or by 0.04 × 10²¹ V/m² where it is small."], "caution": "Some of these results are doubtful; see the notes after them.", "values": {"sites": {"La1": {"Vzz_1e21_V_per_m2": -2.77, "asymmetry": 0.24, "isotope": "139La", "quadrupole_coupling_size_MHz": 13.8, "highest_NQR_line_MHz": 2.94}, "La2": {"Vzz_1e21_V_per_m2": 8.53, "asymmetry": 0.54, "isotope": "139La", "quadrupole_coupling_size_MHz": 42.5, "highest_NQR_line_MHz": 8.83}, "La3": {"Vzz_1e21_V_per_m2": -12.4, "asymmetry": 0.27, "isotope": "139La", "quadrupole_coupling_size_MHz": 61.6, "highest_NQR_line_MHz": 13.1}, "Ni": {"Vzz_1e21_V_per_m2": 9.69, "asymmetry": 0.77, "isotope": "61Ni", "quadrupole_coupling_size_MHz": 37.9, "highest_NQR_line_MHz": 20.8}, "In": {"Vzz_1e21_V_per_m2": 7.34, "asymmetry": 0.85, "Vzz_axis": "at 22° to its shortest bond (to In)", "isotope": "115In", "quadrupole_coupling_size_MHz": 137, "highest_NQR_line_MHz": 21.4}}}, "structure": {"cell": {"a": 12.179, "b": 5.243, "c": 10.394, "beta": 117.59}, "sites": [["La", "4i", 0.1234, 0, 0.4424], ["La", "4i", 0.3558, 0, 0.8301], ["La", "4i", 0.3729, 0, 0.2257], ["Ni", "4i", 0.3965, 0, 0.5173], ["In", "4i", 0.0746, 0, 0.9235]], "relaxed_in": "r²SCAN", "starting_structure": "a calculated one from the Alexandria database"}, "ground_state": {"method": "r²SCAN", "program": "our DFT code", "energy_above_hull_meV_per_atom": 41, "magnetic_order": "none"}, "notes_on_the_results": {"notes": ["By Löwdin's projections, In's p orbital along the axis of Vzz holds 0.74 electrons, and the two across it 0.80 each on average. These counts move charge from anions to cations, so they compare only between sites with like neighbours, and to about 0.03 electron. In our tests an imbalance of under 0.2 electron followed the gradient poorly.", "Where the asymmetry is near 1, Vzz's sign and axis say little."]}, "run_times": {"this_property": ["Our DFT code, r²SCAN single point with electric field gradients, 2 runs (10 atoms): 35 s (720 k-points) and 59 s (1,512 k-points) on 16 vCPUs.", "Our DFT code, r²SCAN single point (10 atoms, 320 k-points): 20 s on 16 vCPUs (AMD EPYC).", "Together these used 30 vCPU-minutes."]}}